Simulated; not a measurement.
{"material": "amorphous Al₀.₉Sr₀.₁O₁.₄₅ on Si", "family": "amorphous insulators on silicon, germanium and other cubic channels", "design": {"channel": "Si", "host": "Al", "guest": "Sr", "share": 0.1, "nitrogen": 0}, "what": "one cell of amorphous Al₀.₉Sr₀.₁O₁.₄₅", "formula": "Al44Sr5O71", "method": "Quenched from the melt with the learned potential PET-MAD, which also gave the vibrations, and relaxed with its cell in r²SCAN (our DFT code). The gap with vibrations is from one snapshot, so its difference from the gap at rest is noisy. A gap is at Γ. It passes over one filled level for every 20 anions, and up to as many empty ones that are spread over fewer than ten atoms. Our DFT code is version 0.2.0, and VASP is version 6.6.1, in our patched build r10. PET-MAD gives forces in two ways, as the gradient of its energy and by a quicker direct prediction, which needn't agree with it. This cell was quenched with the gradient, and the glasses in the method's own check against measurements with the direct forces. The optical permittivity is from r²SCAN in VASP.", "check_against_measurements": {"summary": "This method failed its check, against internal photoemission from one group on 12 channels and photoemission from seven groups on silicon. Between channels, a change in the insulator's conduction edge over the channel's valence edge was 0.68 eV off (root mean square), where 0.5 was allowed and predicting no change gives 0.70. A change of insulator was 0.69 eV off for electrons, against 0.64, and 0.87 for holes, against 0.92. Without silica, both were about twice as far off as predicting no change. Against internal photoemission, the conduction edges of insulators other than silica lay 0.5 eV too low on silicon, on average, and 0.5 eV too high on germanium. Barriers for holes were 0.7 eV too high on average, and Al₂O₃'s and HfO₂'s on silicon 0.9 to 2.3 eV too high. Nine of the alloy channels weren't compared, SiGe among them. The channel's gap, which the barrier for electrons subtracts, is unchecked, as are the density, the permittivity and the bonds.", "properties": {}}, "caveats": ["By our own rule, a cell is partly crystallised if its cations' strongest Bragg peak is over half a perfect crystal's. Glassy ones have 0.15 to 0.4 of it, and some lie between.", "The hybrid's gaps of these glasses can miss those of real films by about 2 eV either way. Silica's is 9.9 eV against a measured 8.9 (Afanas'ev and Stesmans, 2000)."], "quench_ps": 13.8, "partly_crystallised": false, "density_g_cm3": 2.871, "optical_permittivity_zz": 2.527, "gap_ev": {"r2scan": 4.219, "hse06": 5.261, "dielectric_dependent_pbe0": 7.432, "dielectric_dependent_pbe0_with_vibrations": 7.314}, "cations": {"Al": {"anions_around": 4.205, "median_bond_angstrom": 1.783}, "Sr": {"anions_around": 6.8, "median_bond_angstrom": 2.725}}, "largest_force_left_ev_angstrom": 0.066, "structure_from_learned_potential": {"lattice_angstrom": [[11.704, 0.0, 0.0], [0.0, 11.704, 0.0], [0.0, 0.0, 11.704]], "sites_fractional": [["Sr", 0.3514, 0.0774, 0.962], ["Al", 0.9012, 0.2302, 0.169], ["Al", 0.401, 0.3243, 0.7529], ["Al", 0.9741, 0.5844, 0.8535], ["Al", 0.5661, 0.9515, 0.1213], ["O", 0.9544, 0.1024, 0.1242], ["O", 0.1383, 0.3057, 0.2194], ["O", 0.8454, 0.2281, 0.7144], ["O", 0.9298, 0.2899, 0.3125], ["Al", 0.0294, 0.6288, 0.2341], ["O", 0.1104, 0.5067, 0.6302], ["Al", 0.2345, 0.4265, 0.2108], ["O", 0.3866, 0.5561, 0.9094], ["O", 0.7847, 0.0275, 0.841], ["Al", 0.2429, 0.4797, 0.5829], ["Al", 0.6283, 0.2001, 0.1545], ["O", 0.732, 0.0003, 0.085], ["Al", 0.4062, 0.3224, 0.5062], ["O", 0.1785, 0.8893, 0.4551], ["Al", 0.0199, 0.6151, 0.6046], ["O", 0.913, 0.5273, 0.2603], ["O", 0.3289, 0.3033, 0.8854], ["O", 0.3238, 0.5796, 0.511], ["O", 0.7435, 0.3585, 0.9045], ["O", 0.1629, 0.9649, 0.8962], ["O", 0.0582, 0.6761, 0.096], ["Al", 0.2522, 0.8681, 0.7922], ["O", 0.569, 0.3343, 0.203], ["Al", 0.7458, 0.7898, 0.2218], ["O", 0.4115, 0.9478, 0.1384], ["O", 0.9752, 0.9094, 0.0483], ["O", 0.3824, 0.9334, 0.8226], ["Al", 0.6029, 0.3134, 0.9144], ["O", 0.5108, 0.4331, 0.5333], ["O", 0.1691, 0.1878, 0.7326], ["O", 0.5595, 0.9809, 0.963], ["O", 0.8053, 0.7461, 0.0866], ["O", 0.505, 0.7575, 0.952], ["Al", 0.3968, 0.053, 0.2444], ["Al", 0.4368, 0.2991, 0.2682], ["O", 0.1145, 0.5497, 0.9024], ["O", 0.1817, 0.0988, 0.512], ["Al", 0.5121, 0.874, 0.8627], ["Al", 0.0606, 0.035, 0.0009], ["Al", 0.3657, 0.4205, 0.97], ["Sr", 0.8574, 0.8309, 0.7259], ["Al", 0.2538, 0.0081, 0.4112], ["Al", 0.8177, 0.3588, 0.7694], ["Al", 0.8463, 0.4318, 0.9926], ["O", 0.0157, 0.7315, 0.3313], ["O", 0.5555, 0.0851, 0.2176], ["O", 0.6965, 0.643, 0.8571], ["O", 0.8409, 0.9034, 0.2625], ["Al", 0.661, 0.3997, 0.5313], ["O", 0.7226, 0.5143, 0.4594], ["O", 0.6058, 0.8331, 0.2048], ["Al", 0.8708, 0.9776, 0.1354], ["Al", 0.007, 0.4018, 0.2412], ["O", 0.4918, 0.6278, 0.69], ["O", 0.797, 0.0901, 0.4084], ["O", 0.1673, 0.1324, 0.0492], ["O", 0.8865, 0.5765, 0.9811], ["Al", 0.7982, 0.2293, 0.3678], ["Al", 0.8318, 0.5743, 0.3763], ["O", 0.1198, 0.5113, 0.2517], ["Al", 0.1118, 0.0531, 0.7774], ["Al", 0.4245, 0.6581, 0.0187], ["O", 0.932, 0.4214, 0.8491], ["O", 0.7129, 0.6859, 0.6133], ["O", 0.715, 0.8848, 0.4753], ["O", 0.5098, 0.392, 0.0047], ["Sr", 0.1117, 0.3244, 0.8893], ["O", 0.7431, 0.4344, 0.6593], ["Al", 0.1805, 0.6057, 0.0226], ["O", 0.9682, 0.743, 0.8744], ["Al", 0.8925, 0.1071, 0.7764], ["Al", 0.954, 0.7598, 0.0199], ["O", 0.9159, 0.5789, 0.5], ["Sr", 0.5887, 0.0729, 0.4651], ["Sr", 0.4218, 0.7491, 0.2717], ["O", 0.9852, 0.022, 0.6859], ["O", 0.25, 0.4542, 0.0631], ["Al", 0.8351, 0.9501, 0.4096], ["O", 0.7612, 0.2163, 0.2147], ["Al", 0.0884, 0.9773, 0.5689], ["Al", 0.4672, 0.5885, 0.5408], ["O", 0.532, 0.6915, 0.4524], ["Al", 0.6707, 0.7416, 0.472], ["O", 0.7142, 0.5032, 0.0749], ["Al", 0.6185, 0.6967, 0.7429], ["O", 0.4022, 0.9917, 0.3864], ["O", 0.1842, 0.9498, 0.6845], ["O", 0.9109, 0.6024, 0.7117], ["O", 0.4991, 0.5917, 0.134], ["Al", 0.6908, 0.0525, 0.9501], ["O", 0.3326, 0.4589, 0.7098], ["O", 0.4523, 0.2325, 0.3996], ["Al", 0.5761, 0.4666, 0.12], ["O", 0.3586, 0.4208, 0.2845], ["O", 0.3605, 0.1995, 0.1791], ["O", 0.9364, 0.3568, 0.0958], ["O", 0.7536, 0.6991, 0.3433], ["Al", 0.2326, 0.209, 0.6006], ["O", 0.2522, 0.3415, 0.5176], ["O", 0.2309, 0.0596, 0.2731], ["Al", 0.0545, 0.8072, 0.4462], ["O", 0.6927, 0.2777, 0.4582], ["O", 0.61, 0.844, 0.7545], ["Al", 0.8038, 0.5629, 0.606], ["O", 0.9697, 0.9335, 0.472], ["O", 0.2912, 0.6881, 0.079], ["O", 0.0412, 0.7583, 0.586], ["Al", 0.7457, 0.6332, 0.9949], ["O", 0.0053, 0.1173, 0.8817], ["Al", 0.205, 0.1757, 0.1846], ["Al", 0.3593, 0.6038, 0.7684], ["O", 0.6323, 0.1894, 0.0013], ["O", 0.3849, 0.2309, 0.6319], ["O", 0.2732, 0.7227, 0.7781], ["O", 0.5434, 0.3072, 0.7828]]}, "structure_after_r2scan": {"lattice_angstrom": [[11.726, 0.073, 0.031], [0.073, 11.796, 0.11], [0.031, 0.11, 11.547]], "sites_fractional": [["Sr", 0.352, 0.0792, 0.9568], ["Al", 0.9027, 0.2283, 0.1727], ["Al", 0.4014, 0.3271, 0.7519], ["Al", 0.9741, 0.5848, 0.8553], ["Al", 0.5665, 0.9532, 0.12], ["O", 0.9561, 0.1011, 0.127], ["O", 0.1381, 0.3041, 0.2208], ["O", 0.86, 0.2357, 0.7148], ["O", 0.928, 0.2878, 0.3166], ["Al", 0.0301, 0.6267, 0.2373], ["O", 0.1097, 0.5078, 0.6238], ["Al", 0.2333, 0.4238, 0.2151], ["O", 0.3858, 0.5562, 0.9093], ["O", 0.7807, 0.0325, 0.8317], ["Al", 0.2431, 0.4821, 0.5791], ["Al", 0.6298, 0.1985, 0.1533], ["O", 0.7337, 0.0014, 0.0818], ["Al", 0.4066, 0.3236, 0.5036], ["O", 0.1774, 0.8929, 0.4564], ["Al", 0.0162, 0.6145, 0.6019], ["O", 0.9126, 0.5273, 0.2607], ["O", 0.3305, 0.3057, 0.8871], ["O", 0.3244, 0.5822, 0.507], ["O", 0.7452, 0.3571, 0.907], ["O", 0.1657, 0.9642, 0.899], ["O", 0.0582, 0.6742, 0.0962], ["Al", 0.2542, 0.8695, 0.7927], ["O", 0.5692, 0.3313, 0.2022], ["Al", 0.7464, 0.7919, 0.2218], ["O", 0.4124, 0.9506, 0.1364], ["O", 0.9766, 0.9092, 0.0493], ["O", 0.3836, 0.9358, 0.8182], ["Al", 0.6039, 0.3149, 0.912], ["O", 0.5092, 0.4328, 0.5328], ["O", 0.1709, 0.186, 0.7353], ["O", 0.5607, 0.9806, 0.9595], ["O", 0.8066, 0.7461, 0.0871], ["O", 0.5011, 0.7586, 0.9525], ["Al", 0.3973, 0.0531, 0.2432], ["Al", 0.4371, 0.2957, 0.2669], ["O", 0.1155, 0.5505, 0.901], ["O", 0.1836, 0.1015, 0.5119], ["Al", 0.5119, 0.8743, 0.8613], ["Al", 0.0632, 0.0338, 0.0037], ["Al", 0.366, 0.4211, 0.9713], ["Sr", 0.8551, 0.8309, 0.7211], ["Al", 0.256, 0.0088, 0.4131], ["Al", 0.8229, 0.3611, 0.7719], ["Al", 0.8464, 0.4317, 0.9948], ["O", 0.0236, 0.7313, 0.3317], ["O", 0.5559, 0.0841, 0.2157], ["O", 0.6958, 0.6428, 0.8597], ["O", 0.8397, 0.9035, 0.2628], ["Al", 0.6598, 0.3984, 0.535], ["O", 0.7196, 0.5118, 0.4597], ["O", 0.6064, 0.8344, 0.204], ["Al", 0.8715, 0.9791, 0.1347], ["Al", 0.0051, 0.4, 0.2438], ["O", 0.4914, 0.6272, 0.6891], ["O", 0.7935, 0.0887, 0.4114], ["O", 0.1671, 0.1344, 0.0471], ["O", 0.8865, 0.5747, 0.9838], ["Al", 0.7959, 0.228, 0.3722], ["Al", 0.8273, 0.5718, 0.3755], ["O", 0.1183, 0.5072, 0.2571], ["Al", 0.1121, 0.0521, 0.7776], ["Al", 0.4226, 0.6569, 0.0176], ["O", 0.9339, 0.422, 0.8529], ["O", 0.7111, 0.6842, 0.6135], ["O", 0.7154, 0.8829, 0.4765], ["O", 0.5114, 0.394, 0.0026], ["Sr", 0.1122, 0.322, 0.8919], ["O", 0.7421, 0.4345, 0.663], ["Al", 0.1805, 0.6049, 0.0219], ["O", 0.9646, 0.7429, 0.8738], ["Al", 0.8943, 0.1087, 0.7738], ["Al", 0.9549, 0.7614, 0.0207], ["O", 0.912, 0.5781, 0.499], ["Sr", 0.5849, 0.07, 0.4682], ["Sr", 0.422, 0.7507, 0.2688], ["O", 0.9864, 0.0259, 0.6827], ["O", 0.2505, 0.4549, 0.0656], ["Al", 0.8335, 0.9502, 0.4103], ["O", 0.7617, 0.214, 0.2154], ["Al", 0.0879, 0.9808, 0.5669], ["Al", 0.4673, 0.5886, 0.5384], ["O", 0.5319, 0.6926, 0.4502], ["Al", 0.6691, 0.7424, 0.4717], ["O", 0.7148, 0.5016, 0.0777], ["Al", 0.6168, 0.6954, 0.7437], ["O", 0.4034, 0.9911, 0.3872], ["O", 0.1825, 0.9491, 0.6843], ["O", 0.9093, 0.6003, 0.7126], ["O", 0.4976, 0.5892, 0.1344], ["Al", 0.6897, 0.0539, 0.9454], ["O", 0.3319, 0.4613, 0.7086], ["O", 0.4529, 0.2295, 0.4008], ["Al", 0.5761, 0.4653, 0.1199], ["O", 0.3578, 0.4157, 0.2884], ["O", 0.3608, 0.1999, 0.177], ["O", 0.9375, 0.3551, 0.0983], ["O", 0.7532, 0.6992, 0.3434], ["Al", 0.2331, 0.2106, 0.6007], ["O", 0.2527, 0.344, 0.5165], ["O", 0.2325, 0.0595, 0.2722], ["Al", 0.0557, 0.81, 0.4459], ["O", 0.6909, 0.2767, 0.4634], ["O", 0.6095, 0.8419, 0.7526], ["Al", 0.8016, 0.5617, 0.6074], ["O", 0.9693, 0.9353, 0.4708], ["O", 0.2893, 0.6866, 0.0783], ["O", 0.0364, 0.7569, 0.5856], ["Al", 0.7476, 0.6327, 0.9983], ["O", 0.004, 0.1127, 0.8825], ["Al", 0.2056, 0.1763, 0.1834], ["Al", 0.3579, 0.6048, 0.7667], ["O", 0.6304, 0.1887, 0.9982], ["O", 0.3843, 0.2329, 0.6334], ["O", 0.2754, 0.7254, 0.7788], ["O", 0.5445, 0.3084, 0.7791]]}, "run_times": ["r²SCAN and HSE06 on the channel's crystal in our DFT code (8 atoms): 26 s on 16 vCPUs (Intel Xeon).", "melt and quench of the insulator on the channel with PET-MAD, 10 runs (234 atoms): 518 to 1,430 s each on 16 vCPUs (AMD EPYC, Intel Xeon).", "r²SCAN relaxation of the stack in our DFT code, 10 runs (234 atoms): 110 to 267 s each on 16 vCPUs (Intel Xeon).", "melt, quench and vibrations of the glass with PET-MAD, on its energy's gradient, 6 runs (120 atoms): 3,683 to 3,813 s each on 4 vCPUs (AMD EPYC).", "r²SCAN relaxation of the glass in our DFT code, 6 runs (120 atoms): 91 to 469 s each on 16 vCPUs (AMD EPYC, Intel Xeon).", "levels of the glass in our DFT code, once with HSE06 and twice with dielectric-dependent PBE0, 6 runs (120 atoms): 153 to 472 s each on 16 vCPUs (AMD EPYC, Intel Xeon)."]}